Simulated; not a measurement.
{"material": "amorphous SiO₂/largely crystalline HfO₂ with an oxide layer of 75% Ba and 25% Ta", "family": "dipole layers between amorphous silica and largely crystalline hafnia", "design": {"dopant": "Ta", "codopant": "Ba", "share": 75}, "added_cations_1e14_per_cm2": {"Ba": 5.44, "Ta": 1.81}, "method": "Learned potentials made this structure. NEP89 quenched the two films, and PET-MAD relaxed them, and then, with every mass set to 25 u, melted the middle of the stack at 5000 K, held it at 3200 K for 4.5 ps, cooled it to 1400 K in 9 ps and then to 100 K, and relaxed it. r²SCAN at 500 eV (PAW, Γ point, dipole correction) then relaxed it for up to 12 steps, towards 0.12 eV/Å. Atoms tagged 0 stayed where the potentials put them, and those tagged 2 moved as one body. The undoped stacks' and crystalline oxides' values were calculated beforehand in the DFT code, with the same PAW files. A threshold shift is the vacuum step of a blank, which is the same stack with a layer of HfO₂, less this stack's.", "check_against_measurements": "This method missed its check: for six elements, differences between mean shifts were 0.32 V off, where 0.25 was allowed and predicting no change gives 0.44. That supports a large change's direction, and not its size. The other quantities are unchecked. No measured shift was compared for Ba.", "limits": "There is no silicon channel, gate metal or fixed charge, and the layer was put at the interface by hand. The potentials have no explicit long-range electrostatics. PET-MAD's energies favour large dipoles more than r²SCAN's do, so it probably exaggerates differences between layers. The slab's free faces can set its gap. The melt's height is fixed by an assumed volume for each oxide, which the added thickness mostly repeats.", "note": "This is one small glass. Its step scatters from glass to glass by 0.6 to 1.2 V, depending on the layer, so only the mean of many is a prediction. A state's shares are as the DFT code divides it among the atoms, and another division would give other shares.", "zero_of_the_shifts": "The blank only adds HfO₂ to HfO₂, which should shift nothing, yet its vacuum step lies 0.26 ± 0.05 V from that of the stack with no layer, for an unknown cause. So the zero of these shifts is unsure by about that much, and those from the blank were mostly more negative than the measured ones.", "threshold_shift_of_all_cells_V": {"mean": -1.09, "standard_error": 0.079, "cells": 127, "mean_from_the_stack_with_no_layer": -0.825}, "r2SCAN": {"vacuum_step_hafnia_less_silica_eV": -2.269, "slab_gap_eV": 2.696, "highest_filled_state_shares": {"O": 0.94, "Si": 0.06, "Hf": 0.0, "Ba": 0.0, "Ta": 0.0}, "lowest_empty_state_shares": {"O": 0.4, "Si": 0.0, "Hf": 0.6, "Ba": 0.0, "Ta": 0.0}, "threshold_shift_V": 0.979, "largest_force_left_eV_per_angstrom": 0.156, "dopants": {"Ba": {"effective_coordination_number": 6.36, "oxygen_bond_angstrom": 2.746, "share_of_its_oxygens_on_Si": 0.59, "share_of_its_oxygens_on_Hf": 0.45}, "Ta": {"effective_coordination_number": 4.36, "oxygen_bond_angstrom": 1.883, "share_of_its_oxygens_on_Si": 0.25, "share_of_its_oxygens_on_Hf": 0.38}}, "Si_O_Si_bridges": 42, "oxygens_on_one_Si": 12, "O_O_bonds": 0}, "structure_from_the_learned_potentials": {"cell_angstrom": [10.5, 10.5, 30.0], "elements": "O Si O Si O O O Si Si Si Si O O O O O O O Si O O O O O O O O Si Si O O O Si Si Si Si O O O O O Si O Si Si O O Si O O O Si Si Si O O Si O O O O O O O O O O Si Si O O Si O O O Hf Hf O O O O Hf Hf O O Hf O O O Hf Hf O Hf O O O O O O Hf Hf Hf O Hf Hf O O O O O O O O O Hf Hf Hf O O O O Hf Hf O O O Hf O O Hf O Hf Hf O Hf O O O O Hf O O O O O O O O Ba O Ta Ba O O Ba Ba O O Ba O O Ta Ba", "tags": "0001110010001000011100110010001011000011000011100001111111001111101111101221112211222212211111211122221112111111111222212222221111212121221222221111111111111111111", "positions_angstrom": [[5.39, 8.342, 6.022], [2.246, 3.444, 6.106], [2.34, 6.485, 8.09], [1.854, 9.491, 12.841], [9.86, 6.083, 7.684], [1.816, 10.162, 14.282], [1.194, 2.421, 5.388], [0.856, 8.887, 6.604], [8.63, 5.975, 8.606], [4.861, 2.137, 6.72], [2.404, 6.354, 6.461], [0.125, 1.775, 7.713], [9.612, 8.76, 10.461], [1.341, 10.381, 6.167], [5.27, 7.155, 8.338], [6.27, 3.005, 6.732], [5.158, 4.375, 8.581], [3.22, 3.889, 10.269], [1.325, 1.54, 11.474], [2.747, 5.326, 14.471], [3.773, 2.955, 5.813], [7.704, 4.504, 8.616], [5.303, 0.676, 17.46], [5.929, 8.885, 14.403], [3.962, 6.274, 6.092], [1.108, 8.76, 8.202], [2.611, 8.127, 10.155], [6.443, 4.4, 7.585], [5.823, 9.786, 6.636], [7.312, 9.922, 6.047], [1.65, 10.48, 11.592], [1.628, 7.661, 5.866], [3.926, 5.559, 13.43], [9.31, 5.422, 13.054], [0.986, 2.712, 8.693], [5.941, 8.342, 9.193], [6.418, 5.698, 6.593], [5.719, 9.681, 8.264], [10.475, 1.995, 12.16], [8.967, 6.97, 12.575], [4.353, 1.982, 8.272], [0.433, 1.247, 6.21], [5.031, 0.62, 6.162], [8.786, 10.09, 6.599], [9.564, 8.395, 12.08], [5.102, 8.094, 10.614], [3.285, 8.756, 12.584], [1.553, 7.498, 9.103], [9.752, 8.802, 6.336], [9.444, 0.815, 5.748], [1.853, 4.984, 5.771], [3.832, 3.199, 11.652], [10.443, 5.19, 10.377], [3.685, 7.81, 11.308], [7.11, 9.23, 10.13], [2.627, 2.301, 12.257], [3.152, 2.789, 17.397], [4.436, 4.047, 12.891], [0.121, 3.906, 9.34], [8.699, 10.322, 8.215], [7.878, 7.569, 8.62], [3.674, 6.335, 12.024], [10.483, 4.842, 11.989], [0.821, 6.492, 10.133], [1.542, 1.804, 9.886], [2.088, 3.343, 7.705], [9.978, 5.476, 14.575], [8.471, 9.04, 9.318], [4.4, 3.195, 9.343], [5.098, 2.579, 10.749], [8.082, 4.397, 13.094], [5.295, 6.881, 6.736], [3.276, 2.102, 15.956], [7.84, 0.573, 24.608], [7.512, 9.323, 22.794], [0.509, 4.106, 19.02], [5.887, 0.424, 19.202], [1.677, 7.888, 20.958], [10.281, 0.578, 24.557], [4.983, 9.329, 22.598], [7.533, 0.581, 20.943], [8.236, 5.823, 20.768], [1.15, 4.073, 23.083], [2.589, 4.071, 24.61], [5.03, 7.577, 24.556], [8.986, 5.823, 24.183], [7.247, 5.836, 19.023], [7.84, 4.073, 24.612], [2.263, 2.323, 22.795], [8.29, 2.502, 20.502], [5.952, 7.533, 18.992], [9.935, 2.066, 19.36], [5.672, 4.309, 19.187], [7.22, 9.299, 18.99], [2.59, 0.572, 24.609], [6.844, 2.384, 19.123], [4.646, 8.917, 19.536], [4.35, 0.694, 20.517], [7.512, 2.324, 22.796], [3.734, 5.822, 24.184], [3.735, 9.321, 24.183], [6.4, 4.074, 23.084], [1.226, 5.936, 19.04], [9.205, 6.007, 16.343], [8.373, 9.206, 20.623], [2.262, 9.323, 22.795], [6.937, 4.119, 21.011], [6.905, 7.604, 20.977], [8.916, 5.705, 10.214], [1.509, 3.631, 20.803], [9.956, 9.697, 19.476], [9.388, 4.302, 20.336], [1.872, 3.823, 17.38], [0.809, 0.639, 17.013], [3.109, 2.347, 20.796], [1.149, 0.573, 23.084], [8.986, 2.323, 24.185], [10.281, 4.078, 24.553], [10.235, 2.33, 22.599], [4.659, 6.058, 18.996], [7.841, 7.573, 24.609], [1.15, 7.573, 23.081], [8.985, 9.323, 24.184], [2.59, 7.571, 24.607], [10.234, 9.332, 22.598], [10.233, 5.832, 22.598], [3.025, 9.403, 20.635], [9.704, 4.539, 17.499], [1.738, 0.548, 20.932], [0.56, 7.794, 19.207], [2.262, 5.821, 22.795], [0.786, 0.631, 18.899], [6.399, 7.573, 23.083], [4.329, 3.753, 20.404], [6.399, 0.572, 23.083], [2.67, 1.901, 18.745], [7.512, 5.822, 22.797], [10.281, 7.578, 24.554], [2.024, 9.297, 18.823], [3.735, 2.322, 24.185], [4.985, 2.328, 22.601], [5.03, 4.077, 24.556], [5.031, 0.574, 24.555], [4.983, 5.831, 22.6], [8.185, 7.755, 15.464], [9.412, 7.391, 20.332], [6.41, 1.233, 13.066], [4.551, 3.658, 17.585], [3.437, 10.082, 16.293], [7.183, 5.508, 16.063], [6.406, 7.177, 15.392], [2.968, 6.092, 17.02], [0.545, 8.472, 12.741], [10.406, 7.439, 17.225], [6.196, 3.027, 15.199], [8.064, 2.711, 11.252], [5.5, 7.687, 16.938], [7.872, 0.492, 15.248], [1.215, 3.101, 14.572], [5.213, 6.16, 14.258], [8.624, 9.541, 12.804], [7.131, 10.232, 13.796], [10.1, 9.555, 15.543]]}, "structure_after_r2SCAN": {"cell_angstrom": [10.5, 10.5, 30.0], "elements": "O Si O Si O O O Si Si Si Si O O O O O O O Si O O O O O O O O Si Si O O O Si Si Si Si O O O O O Si O Si Si O O Si O O O Si Si Si O O Si O O O O O O O O O O Si Si O O Si O O O Hf Hf O O O O Hf Hf O O Hf O O O Hf Hf O Hf O O O O O O Hf Hf Hf O Hf Hf O O O O O O O O O Hf Hf Hf O O O O Hf Hf O O O Hf O O Hf O Hf Hf O Hf O O O O Hf O O O O O O O O Ba O Ta Ba O O Ba Ba O O Ba O O Ta Ba", "tags": "0001110010001000011100110010001011000011000011100001111111001111101111101221112211222212211111211122221112111111111222212222221111212121221222221111111111111111111", "positions_angstrom": [[5.39, 8.342, 6.022], [2.246, 3.444, 6.106], [2.34, 6.485, 8.09], [1.84, 9.299, 12.854], [9.916, 6.004, 7.633], [1.804, 9.688, 14.398], [1.194, 2.421, 5.388], [0.856, 8.887, 6.604], [8.664, 5.97, 8.526], [4.861, 2.137, 6.72], [2.404, 6.354, 6.461], [0.125, 1.775, 7.713], [9.713, 8.703, 10.293], [1.341, 10.381, 6.167], [5.27, 7.155, 8.338], [6.27, 3.005, 6.732], [5.158, 4.375, 8.581], [3.158, 3.86, 10.218], [1.303, 1.542, 11.518], [2.72, 5.598, 14.162], [3.773, 2.955, 5.813], [7.704, 4.504, 8.616], [5.695, 1.356, 16.85], [6.072, 8.994, 13.763], [3.962, 6.274, 6.092], [1.108, 8.76, 8.202], [2.605, 8.218, 10.096], [6.443, 4.4, 7.585], [5.823, 9.786, 6.636], [7.312, 9.922, 6.047], [1.576, 10.489, 11.799], [1.628, 7.661, 5.866], [3.958, 5.65, 13.178], [9.214, 5.56, 12.929], [0.986, 2.712, 8.693], [5.941, 8.342, 9.193], [6.418, 5.698, 6.593], [5.719, 9.681, 8.264], [10.47, 2.093, 12.163], [8.838, 7.078, 12.39], [4.353, 1.982, 8.272], [0.433, 1.247, 6.21], [5.031, 0.62, 6.162], [8.786, 10.09, 6.599], [9.671, 8.39, 11.914], [5.112, 8.195, 10.591], [3.329, 8.71, 12.546], [1.553, 7.498, 9.103], [9.752, 8.802, 6.336], [9.444, 0.815, 5.748], [1.853, 4.984, 5.771], [3.805, 3.197, 11.6], [10.458, 5.21, 10.341], [3.69, 7.849, 11.208], [7.185, 9.127, 10.104], [2.64, 2.29, 12.249], [3.587, 3.325, 16.764], [4.441, 4.107, 12.774], [0.121, 3.906, 9.34], [8.699, 10.322, 8.215], [7.948, 7.548, 8.485], [3.717, 6.311, 11.726], [10.425, 4.907, 11.957], [0.877, 6.482, 10.145], [1.48, 1.762, 9.906], [2.088, 3.343, 7.705], [9.841, 5.683, 14.43], [8.514, 8.977, 9.229], [4.376, 3.202, 9.32], [5.072, 2.595, 10.711], [7.982, 4.538, 12.922], [5.295, 6.881, 6.736], [3.598, 2.57, 15.363], [8.469, 1.232, 23.937], [8.141, 9.982, 22.123], [1.061, 4.721, 18.498], [6.398, 1.091, 18.536], [2.253, 8.505, 20.314], [10.91, 1.237, 23.886], [5.613, 9.988, 21.927], [8.016, 1.239, 20.287], [8.795, 6.479, 20.092], [1.779, 4.732, 22.412], [3.218, 4.731, 23.939], [5.66, 8.237, 23.885], [9.615, 6.482, 23.512], [8.004, 6.605, 18.234], [8.469, 4.732, 23.941], [2.892, 2.982, 22.124], [8.812, 3.164, 19.849], [6.433, 8.176, 18.34], [10.514, 2.684, 18.88], [6.28, 4.895, 18.28], [7.71, 9.956, 18.282], [3.219, 1.231, 23.938], [7.471, 2.992, 18.372], [5.128, 9.541, 18.84], [4.897, 1.278, 19.901], [8.141, 2.983, 22.125], [4.364, 6.481, 23.513], [4.365, 9.98, 23.512], [7.029, 4.734, 22.414], [1.716, 6.574, 18.408], [9.227, 6.401, 16.242], [8.854, 9.868, 19.93], [2.891, 9.982, 22.124], [7.469, 4.813, 20.265], [7.416, 8.249, 20.28], [8.945, 5.741, 10.137], [2.166, 4.324, 20.192], [10.407, 10.33, 18.741], [9.96, 4.941, 19.839], [2.327, 4.373, 16.874], [1.043, 1.428, 16.382], [3.701, 2.955, 20.117], [1.778, 1.232, 22.413], [9.615, 2.983, 23.514], [10.91, 4.737, 23.882], [10.864, 2.989, 21.928], [5.302, 6.607, 18.446], [8.47, 8.232, 23.938], [1.779, 8.232, 22.41], [9.614, 9.982, 23.513], [3.219, 8.231, 23.936], [10.863, 9.991, 21.927], [10.863, 6.491, 21.927], [3.538, 10.046, 19.949], [10.111, 4.912, 17.096], [2.28, 1.186, 20.28], [1.021, 8.411, 18.645], [2.891, 6.481, 22.124], [1.284, 1.268, 18.24], [7.029, 8.232, 22.412], [5.02, 4.157, 19.511], [7.028, 1.232, 22.412], [3.169, 2.421, 18.118], [8.142, 6.481, 22.126], [10.91, 8.237, 23.883], [2.464, 9.912, 18.148], [4.364, 2.981, 23.514], [5.614, 2.988, 21.93], [5.659, 4.736, 23.885], [5.66, 1.234, 23.884], [5.613, 6.491, 21.929], [8.304, 8.014, 15.087], [9.964, 8.104, 19.895], [6.638, 1.322, 12.496], [4.966, 4.222, 16.858], [3.868, 10.561, 15.625], [7.171, 5.814, 15.898], [6.547, 7.422, 14.915], [3.342, 6.671, 16.374], [0.66, 8.212, 12.513], [10.449, 7.897, 16.941], [6.408, 3.187, 14.72], [8.159, 2.872, 10.964], [5.716, 8.241, 16.359], [7.798, 0.66, 14.831], [1.112, 3.517, 14.454], [5.22, 6.318, 13.992], [8.98, 9.716, 12.595], [7.314, 10.354, 13.297], [10.028, 10.046, 15.537]]}, "run_times": ["melt and quench of 2 cells with the learned potential PET-MAD, 64 runs (163 atoms): 2,052 to 5,131 s each on 4 vCPUs (AMD EPYC, Intel Xeon).", "r²SCAN relaxation, 128 runs (163 atoms): 124 to 1,197 s each on 16 vCPUs (AMD EPYC, Intel Xeon).", "HSE06 single point, 4 runs (163 atoms): 412 to 1,347 s each on 16 vCPUs (AMD EPYC, Intel Xeon)."]}